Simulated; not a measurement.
{"formula": "SrAu8Bi3", "space_group": "R3m", "property": "plasma frequency and Fermi velocity", "method": {"name": "r²SCAN", "program": "The DFT code and BoltzTraP2 26.3.1", "known_error": "In our tests on 28 metals, its plasma frequencies missed the measured ones by 13% in the median and were mostly too high, most of all in the magnets Fe and FeSn, at 1.7 and 2.6 times the measured."}, "notes": ["BoltzTraP2 interpolated the bands from 98 irreducible k-points. The sums over the Fermi surface are at 300 K, without spin–orbit coupling. The plasma frequency is Drude's, unscreened. All electrons are taken to have one mean free path λ, which isn't calculated. Correlations that make electrons heavier are left out."], "values": {"plasma_frequency_eV": 2.43, "rms_fermi_velocity_1e5_m_per_s": 4.28, "resistivity_times_mean_free_path_1e-16_ohm_m2": 38.6, "lowest_plasma_frequency_eV": 2.34, "highest_plasma_frequency_eV": 2.59, "resistivity_times_mean_free_path_along_best_axis_1e-16_ohm_m2": 38.2, "resistivity_times_mean_free_path_along_worst_axis_1e-16_ohm_m2": 38.9}, "structure": {"cell": {"a": 5.697, "c": 28.08}, "sites": [["Sr", "3a", 0, 0, 0], ["Au", "3a", 0, 0, 0.1901], ["Au", "3a", 0, 0, 0.6885], ["Au", "9b", 0.1662, 0.8338, 0.273], ["Au", "9b", 0.1675, 0.8325, 0.7719], ["Bi", "3a", 0, 0, 0.3869], ["Bi", "3a", 0, 0, 0.5044], ["Bi", "3a", 0, 0, 0.8697]], "relaxed_in": "r²SCAN", "starting_structure": "a calculated one from the Alexandria database"}, "ground_state": {"method": "r²SCAN", "program": "dft", "energy_above_hull_meV_per_atom": 37, "magnetic_order": "none"}, "notes_on_the_results": {"notes": ["The plasma frequency is 2.34 eV in the ab plane and 2.59 along c, with a root mean square of 2.43. On their own k-mesh, these sums have 0.27 states per eV and atom at the Fermi level.", "The resistivity times λ is 38.9 × 10⁻¹⁶ Ω m² in the ab plane and 38.2 along c, with a harmonic mean of 38.6."]}, "run_times": {"this_property": ["r²SCAN single point with band energies (12 atoms, 196 k-points, bands at 35 k-points): 46 s on 4 vCPUs (Intel Xeon).", "r²SCAN single point with band energies, 2 runs (12 atoms, 196 k-points): 29 s (bands at 98 k-points) and 56 s (bands at 320 k-points) on 16 vCPUs (AMD EPYC).", "BoltzTraP2, band interpolation and Boltzmann transport, 2 runs (12 atoms, 4 bands): 2 s (98 irreducible k-points) and 3 s (35 irreducible k-points) on 4 vCPUs (Intel Xeon).", "Together these used 26 vCPU-minutes."]}}